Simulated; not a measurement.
{"formula": "Cu2CoSnS4", "space_group": "I-42m", "property": "the band gap in LAK, TASK, mTASK or HLE17, semilocal stand-ins for a hybrid", "method": {"name": "a meta-GGA made for gaps, starting from the crystal as relaxed in r²SCAN", "program": "VASP 6.6.1", "settings": {"functional": "LAK"}, "run_in": "LAK", "in_general": "Each meta-GGA is self-consistent on the ground state's structure and magnetic order, without spin–orbit coupling. In our tests against measured gaps, mean errors for s–p semiconductors and wide-gap insulators were: TASK +0.1 and −0.5 eV, mTASK +0.4 and +0.5, LAK −0.2 and −2.4, HLE17 −0.3 and −1.7, and r²SCAN −0.6 and −2.5. All were low for oxides with empty d shells, and TASK averaged −0.7 in oxides and fluorides. VASP gives the levels, and our own scripts find the band edges. Any check in GPAW calls Libxc through a wrapper of our own for LAK and HLE17, and makes some of its PAW files afresh."}, "structure": {"cell": {"a": 5.382, "c": 10.712}, "sites": [["Cu", "4d", 0, 0.5, 0.25], ["Co", "2a", 0, 0, 0], ["Sn", "2b", 0, 0, 0.5], ["S", "8i", 0.2369, 0.2369, 0.1315]], "relaxed_in": "r²SCAN", "starting_structure": "a measured one from the Crystallography Open Database"}, "values": {"band_gap_in_LAK_in_eV": 0.87, "excess_of_the_least_direct_gap_over_the_band_gap_in_LAK_in_eV": 0.07}, "notes_on_the_results": {"notes": ["Band gap in LAK, by VASP, on the structure and in the magnetic order that r²SCAN gave: 0.87 eV, indirect. The least direct gap is 0.94 eV. That is in the zone of the magnetic cell, which is twice as large as the crystal's primitive cell and folds its bands.", "Band gap in r²SCAN itself, by our DFT code in the ground state: 0.69 eV, indirect.", "Moments within atomic spheres in LAK: Co 2.35 μB (r²SCAN has 2.25)."]}, "run_times": {"this_calculation": ["VASP, LAK ground state and band-edge search, including its r²SCAN start (16 atoms, 64 k-points, spin-polarised): 3.3 h on 16 vCPUs (Intel Xeon)."]}}